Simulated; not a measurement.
{"formula": "Zr2TiPt4Sb4", "space_group": "I-42m", "property": "orbital make-up of the electronic states", "method": {"name": "r²SCAN, with Löwdin's projections of the states", "program": "our DFT code", "known_error": "In our tests on 61 crystals, our DFT code and VASP agreed within 0.05 eV on a centre and 1 point on a share nine times in ten, but another choice of orbitals often changes a share by 10 to 60% of itself, and typically moves a centre by 0.1 eV, or by 0.3 for an early metal's d and 0.7 for a metal's p."}, "notes": ["Our DFT code projects the states on free atoms' orbitals, made orthogonal by Löwdin's method, and our own script averages over energy, so counts and shares are approximate.", "A shell's centre is the mean energy of the middle 80% of its filled states, over all its element's atoms, and its marks are the means around their 10% and 90% points. Its count includes its share of the bonds, so a formally empty shell has one too.", "Energies are from the valence-band top, and states are counted down to −12 eV, or −17 for Zr 4d, Ti 3d, Sb 5s and Sb 5p. A shell may have gaps between its marks, so its centre is a mean and needn't be a level. Weight in a distant band can pull a mark far out, and the centre too.", "The shares of the highest filled and the lowest empty state are means over any states that are degenerate with them. Those within 0.3 eV can differ, since a flatter band nearby can outweigh that state.", "The rest of the states lies in shells that aren't named, such as most elements' outer s, or in no orbital, as between the atoms. Most metals' empty p shells aren't projected on, so their neighbours' counts and shares take in part of that weight.", "These states are calculated without spin–orbit coupling, which would split Pt 5d and Sb 5p."], "caution": "The crystal's structure or ground state is in some doubt; see the notes after the results.", "structure": {"cell": {"a": 6.315, "c": 12.45}, "sites": [["Zr", "4d", 0, 0.5, 0.25], ["Ti", "2a", 0, 0, 0], ["Pt", "8i", 0.2294, 0.2294, 0.127], ["Sb", "4c", 0, 0.5, 0], ["Sb", "4e", 0, 0, 0.2682]], "relaxed_in": "r²SCAN", "starting_structure": "a calculated one from the Open Quantum Materials Database"}, "values": {"filled_shells": {"Zr 4d": {"electrons_per_atom": 3.0, "centre_eV": -2.76, "lower_mark_eV": -6.5, "upper_mark_eV": -0.5}, "Ti 3d": {"electrons_per_atom": 2.8, "centre_eV": -2.04, "lower_mark_eV": -5.1, "upper_mark_eV": -0.4}, "Pt 5d": {"electrons_per_atom": 8.9, "centre_eV": -3.98, "lower_mark_eV": -5.3, "upper_mark_eV": -2.2}, "Sb 5s": {"electrons_per_atom": 1.6, "centre_eV": -9.83, "lower_mark_eV": -10.9, "upper_mark_eV": -4.3}, "Sb 5p": {"electrons_per_atom": 3.6, "centre_eV": -3.33, "lower_mark_eV": -5.9, "upper_mark_eV": -0.8}}, "shares_within_0.3_eV_of_the_valence_band_top_percent": {"Zr 4d": 36, "Sb 5p": 31, "Ti 3d": 14, "Pt 5d": 10, "Sb 5s": 1, "the rest": 8}, "shares_within_0.3_eV_of_the_conduction_band_bottom_percent": {"Ti 3d": 29, "Zr 4d": 28, "Pt 5d": 15, "Sb 5p": 15, "Sb 5s": 6, "the rest": 7}, "shares_of_the_highest_filled_state_percent": {"Sb 5p": 42, "Zr 4d": 40, "Pt 5d": 10, "the rest": 9}, "shares_of_the_lowest_empty_state_percent": {"Zr 4d": 29, "Sb 5p": 16, "Sb 5s": 15, "Pt 5d": 15, "Ti 3d": 14, "the rest": 11}}, "ground_state": {"method": "r²SCAN", "program": "our DFT code", "energy_above_hull_meV_per_atom": 4, "magnetic_order": "none"}, "notes_on_the_results": {"notes": ["The remaining notes are on the crystal's structure and ground state.", "Without spin–orbit coupling, a narrow gap in r²SCAN of a compound of Sb, Te, Hg or Tl can be too wide as well as too narrow."]}, "run_times": {"this_property": ["Our DFT code, r²SCAN single point with density of states (11 atoms, 5×5×5 k-mesh, 10×10×10 k-mesh for the density of states): 26 s on 16 vCPUs (AMD EPYC)."]}}